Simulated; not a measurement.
{"formula": "C10H5N3O2", "space_group": "Pna2_1", "property": "orbital make-up of the electronic states", "method": {"name": "r²SCAN+rVV10, with Löwdin's projections of the states", "program": "our DFT code", "known_error": "In our tests on 61 crystals, our DFT code and VASP agreed within 0.05 eV on a centre and 1 point on a share nine times in ten, but another choice of orbitals often changes a share by 10 to 60% of itself, and typically moves a centre by 0.1 eV, or by 0.3 for an early metal's d and 0.7 for a metal's p."}, "notes": ["Our DFT code projects the states on free atoms' orbitals, made orthogonal by Löwdin's method, and our own script averages over energy, so counts and shares are approximate.", "A shell's centre is the mean energy of the middle 80% of its filled states, over all its element's atoms, and its marks are the means around their 10% and 90% points. Its count includes its share of the bonds, so a formally empty shell has one too.", "What a shell has below the lowest energy that is counted, as in the 2s bands of N, O and F, is left out, so its count can be short.", "Energies are from the valence-band top, and states are counted down to −12 eV. A shell may have gaps between its marks, so its centre is a mean and needn't be a level. Weight in a distant band can pull a mark far out, and the centre too.", "The shares of the highest filled and the lowest empty state are means over any states that are degenerate with them. Those within 0.3 eV can differ, since a flatter band nearby can outweigh that state.", "The rest of the states lies in shells that aren't named, such as most elements' outer s, or in no orbital, as between the atoms.", "The remaining notes are on the crystal's structure and ground state.", "In a crystal of molecules, the gap in r²SCAN+rVV10 was typically 35 to 45% narrower than by G₀W₀ in our tests."], "values": {"filled_shells": {"C 2p": {"electrons_per_atom": 2.7, "centre_eV": -4.49, "lower_mark_eV": -9.4, "upper_mark_eV": -0.9}, "H 1s": {"electrons_per_atom": 0.7, "centre_eV": -5.34, "lower_mark_eV": -9.6, "upper_mark_eV": -2.6}, "O 2p": {"electrons_per_atom": 4.4, "centre_eV": -2.99, "lower_mark_eV": -7.8, "upper_mark_eV": -0.8}, "N 2p": {"electrons_per_atom": 2.9, "centre_eV": -3.55, "lower_mark_eV": -7.5, "upper_mark_eV": -1.7}}, "shares_within_0.3_eV_of_the_valence_band_top_percent": {"C 2p": 73, "N 2p": 20, "O 2p": 7, "the rest": 1}, "shares_within_0.3_eV_of_the_conduction_band_bottom_percent": {"C 2p": 57, "N 2p": 21, "O 2p": 20, "the rest": 2}, "shares_of_the_highest_filled_state_percent": {"C 2p": 77, "N 2p": 15, "O 2p": 7, "the rest": 1}, "shares_of_the_lowest_empty_state_percent": {"C 2p": 60, "N 2p": 21, "O 2p": 18, "the rest": 2}}, "structure": {"cell": {"a": 19.302, "b": 3.676, "c": 11.745}, "sites": [["C", "4a", 0.0234, 0.2182, 0], ["C", "4a", 0.03, 0.1053, 0.1153], ["C", "4a", 0.0322, 0.6016, 0.4552], ["C", "4a", 0.079, 0.1105, 0.9278], ["C", "4a", 0.0965, 0.4973, 0.5086], ["C", "4a", 0.1134, 0.5674, 0.623], ["C", "4a", 0.1459, 0.3273, 0.4378], ["C", "4a", 0.1778, 0.4765, 0.6647], ["C", "4a", 0.2104, 0.2313, 0.4794], ["C", "4a", 0.225, 0.3089, 0.5925], ["H", "4a", 0.0285, 0.5399, 0.365], ["H", "4a", 0.0773, 0.6968, 0.6803], ["H", "4a", 0.133, 0.2722, 0.3497], ["H", "4a", 0.1909, 0.532, 0.7523], ["H", "4a", 0.2485, 0.099, 0.4263], ["O", "4a", 0.1701, 0.5102, 0.0815], ["O", "4a", 0.1933, 0.809, 0.2359], ["N", "4a", 0.0349, 0.0073, 0.2085], ["N", "4a", 0.1236, 0.0076, 0.8705], ["N", "4a", 0.2077, 0.703, 0.1399]], "relaxed_in": "r²SCAN+rVV10", "starting_structure": "a measured one from the Crystallography Open Database"}, "ground_state": {"method": "r²SCAN+rVV10", "program": "our DFT code", "energy_above_hull_meV_per_atom": 488, "magnetic_order": "none"}, "notes_on_the_results": {"notes": ["The remaining notes are on the crystal's structure and ground state.", "Its volume ends 8% smaller than in the measured structure from which it began. The calculation leaves out thermal and zero-point expansion."]}, "run_times": {"this_property": ["Our DFT code, r²SCAN+rVV10 single point with density of states (80 atoms, 63 k-points, 225-point k-mesh for the density of states): 2.2 min on 16 vCPUs (AMD EPYC)."]}}